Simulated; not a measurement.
{"formula": "Ca3Mg2Cu2As4", "space_group": "P-3m1", "property": "Seebeck coefficient against doping and temperature", "of": {"carriers": "holes"}, "method": {"name": "Boltzmann equation at a constant relaxation time, on r²SCAN's bands with spin–orbit coupling", "program": "The DFT code and BoltzTraP2 26.3.1", "known_error": "In our tests on 18 doped crystals with gaps under 1 eV in r²SCAN, it missed 76 measured coefficients by 24 μV/K in the median, and nine in ten by under 100. Our checks add no k-points between the lines that a note describes, so a value can occasionally be off by several times what they show, above all where many bands cross near an edge, as in a supercell."}, "notes": ["The undoped values hang on the gap, and the coefficient above all on the assumption that electrons and holes have the same relaxation time. At 300 K they hold only for a perfect crystal, since a real one's defects can outnumber so few carriers.", "Each mass is that of one parabolic band with as many holes and the same conductivity or Seebeck coefficient. Those are of the holes alone, and count the undoped crystal's own among them.", "While one sign of carrier conducts, the coefficient depends on how the relaxation time changes with energy, and not on its length. The second set of values has scattering in proportion to the density of states, which in doped crystals missed measurements by more, nearly always falling short, and sometimes had the wrong sign.", "The highest power factor is sought among the dopings of 10¹⁷ to 10²¹ per cm³ that give the coefficient the carriers' own sign, and leave the Fermi level within 0.5 eV of the gap.", "Doping only moves the Fermi level in the static crystal's bands, which is crude at 10²¹ per cm³. Phonon drag and polarons are left out, and whether the crystal can be so doped or so heated isn't calculated."], "caution": "Some of these results are doubtful; see the notes after them.", "structure": {"cell": {"a": 4.235, "c": 15.069}, "sites": [["Ca", "1a", 0, 0, 0], ["Ca", "2c", 0, 0, 0.2604], ["Mg", "2d", "1/3", "2/3", 0.4369], ["Cu", "2d", "1/3", "2/3", 0.8689], ["As", "2d", "1/3", "2/3", 0.1302], ["As", "2d", "1/3", "2/3", 0.6195]], "relaxed_in": "r²SCAN", "starting_structure": "a calculated one, made by putting other elements into a structure from the Materials Project or the Crystallography Open Database and relaxing it with the learned potential PET-OMat"}, "values": {"net_doping_per_cm3": [1e+18, 1e+19, 1e+20, 1e+21], "seebeck_coefficient_microvolt_per_K": {"300 K": [400, 217, 75, null], "600 K": [418, 304, 124, null], "900 K": [143, 282, 159, null]}, "seebeck_coefficient_with_scattering_by_density_of_states_microvolt_per_K": {"300 K": [328, 153, 64, null], "600 K": [426, 258, 104, null], "900 K": [323, 291, 130, null]}, "seebeck_coefficient_by_axis_microvolt_per_K": {"a": {"300 K": [400, 217, 75, null], "600 K": [422, 305, 124, null], "900 K": [157, 286, 159, null]}, "c": {"300 K": [328, 144, 9, null], "600 K": [-182, 206, 58, null], "900 K": [-521, -315, 96, null]}}, "conductivity_over_relaxation_time_1e18_per_ohm_m_s": {"300 K": [0.097, 0.92, 8.5, null], "600 K": [0.1, 0.87, 8.3, null], "900 K": [0.53, 1.0, 7.9, null]}, "conductivity_over_relaxation_time_by_axis_1e18_per_ohm_m_s": {"a": {"300 K": [0.14, 1.4, 13, null], "600 K": [0.16, 1.3, 12, null], "900 K": [0.77, 1.5, 12, null]}, "c": {"300 K": [0.0023, 0.017, 0.051, null], "600 K": [0.0023, 0.0099, 0.046, null], "900 K": [0.033, 0.019, 0.043, null]}}, "undoped_seebeck_coefficient_microvolt_per_K": {"300 K": 227, "600 K": 136, "900 K": 103}, "undoped_seebeck_coefficient_with_scattering_by_density_of_states_microvolt_per_K": {"300 K": 780, "600 K": 428, "900 K": 321}, "undoped_seebeck_coefficient_by_axis_microvolt_per_K": {"a": {"300 K": 256, "600 K": 154, "900 K": 119}, "c": {"300 K": -778, "600 K": -598, "900 K": -528}}, "undoped_conductivity_over_relaxation_time_1e18_per_ohm_m_s": {"300 K": 0.00011, "600 K": 0.05, "900 K": 0.5}, "undoped_conductivity_over_relaxation_time_by_axis_1e18_per_ohm_m_s": {"a": {"300 K": 0.00016, "600 K": 0.074, "900 K": 0.73}, "c": {"300 K": 9.2e-06, "600 K": 0.0037, "900 K": 0.036}}, "undoped_carriers_of_each_sign_per_cm3": {"300 K": 700000000000000.0, "600 K": 3.8e+17, "900 K": 4.1e+18}, "fermi_level_below_the_valence_band_top_eV": {"300 K": [-0.05, 0.02, 0.14, null], "600 K": [-0.16, -0.04, 0.13, null], "900 K": [-0.18, -0.11, 0.1, null]}, "conductivity_mass_in_electron_masses": {"300 K": [0.29, 0.31, 0.33, null], "600 K": [0.32, 0.33, 0.34, null], "900 K": [0.34, 0.34, 0.36, null]}, "seebeck_mass_in_electron_masses": {"300 K": [0.48, 0.52, 0.56, null], "600 K": [0.53, 0.53, 0.51, null], "900 K": [0.5, 0.5, 0.48, null]}, "highest_power_factor_over_relaxation_time_1e10_W_per_m_K2_s": {"300 K": 5.8, "600 K": 13, "900 K": 20}, "doping_at_that_power_factor_per_cm3": {"300 K": 5e+19, "600 K": 7e+19, "900 K": 1e+20}, "seebeck_coefficient_at_that_power_factor_microvolt_per_K": {"300 K": 119, "600 K": 156, "900 K": 162}, "gap_of_these_bands_eV": 0.53}, "ground_state": {"method": "r²SCAN", "program": "dft", "energy_above_hull_meV_per_atom": 10, "magnetic_order": "none"}, "notes_on_the_results": {"notes": ["The undoped crystal's own electrons and holes change the coefficient by 10 μV/K or more up to 10¹⁸ per cm³ at 600 K and up to 10¹⁹ at 900 K, and the second set's often at heavier doping and lower temperature too. Those values hang on the gap, and on giving electrons and holes the same relaxation time. r²SCAN usually makes a gap too narrow. HSE06 gives these bands a gap of 0.87 eV.", "The bands have a gap of 0.53 eV, against a gap of 0.57 eV without spin–orbit coupling.", "The sums count the calculated bands' states within 1.2 eV of the band edges, with BoltzTraP2's limit on the Fermi function's argument (fd._FD_XMAX) set to 60. For the second set, our script finds the mean squared velocity at each energy in bins of 0.005 meV, on up to eight randomly shifted k-meshes.", "BoltzTraP2 interpolated the bands from 1,441 k-points that symmetry leaves distinct, and misses further points near the edges by about 1 meV. The crystal's lattice planes lie up to 15.1 Å apart, so each k-point near a band edge was put on a line of 16 across the zone, at right angles to those planes. As a check, the sums were repeated with lines of half as many, and with a Fourier series that is smoother from one line to the next, each time with other random shifts. That changes the given tables of Seebeck coefficients and conductivities by 2% or less, with a coefficient's size taken as at least 86 μV/K and at most 500.", "A null Seebeck coefficient at one doping is where the Fermi level would lie over 0.5 eV beyond the gap, which wasn't calculated.", "The values without an axis are for grains of all orientations side by side. It can conduct under 5% as well along c as it does at best, so the coefficient there is of little use, and a few carriers of the other sign can set it.", "The remaining notes are on the crystal's structure and ground state.", "At its size, the gap in r²SCAN is typically 20 to 40% too narrow, by our tests, and can be under half the real one."]}, "run_times": {"this_property": ["r²SCAN+SOC single point with band energies, 4 runs (11 atoms, 98 k-points): from 12 s (bands at 27 k-points) to 58 s (bands at 118 k-points) on 16 vCPUs, summing to 2.0 min.", "r²SCAN+SOC single point with band energies, 5 runs (11 atoms, 98 k-points): from 76 s (bands at 241 k-points) to 5.3 min (bands at 240 k-points) on 16 vCPUs (Intel Xeon), summing to 13 min.", "BoltzTraP2, band interpolation and Boltzmann transport, 3 runs (11 atoms, 8 bands): from 63 s (729 irreducible k-points) to 89 s (1,441 irreducible k-points) on 4 vCPUs (Intel Xeon), summing to 3.7 min.", "Together these used 4.3 vCPU-hours."]}}